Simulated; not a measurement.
{"formula": "Ba2CaCuCr2F14", "space_group": "C2/c", "property": "infrared spectrum", "method": {"name": "r²SCAN+U (U = 1 eV on Cr), from the harmonic vibrations at Γ and the Born charges, with those charges from Berry phases, and with the electronic permittivity in HSE06", "program": "dft", "known_error": "In our tests of r²SCAN on 200 measured infrared and Raman lines of 41 crystals, half of the frequencies were within 1.6% and nine in ten within 7%, soft ones worst, but no intensity was compared with a measurement; none of those tests was on a magnet."}, "notes": ["In our tests HSE06's electronic permittivity was 5% below the measured one in MnO, and 7 to 25% below PBEsol+U's in four oxides.", "By symmetry, the optical modes are 28Ag + 29Bg, seen in Raman spectra alone; and 30Au + 30Bu, seen in infrared spectra alone.", "Only a few kinds of bond are examined in naming a mode's motion, so it may also stretch others.", "The lines are at their harmonic, transverse frequencies. Stability away from Γ wasn't calculated. Intensities are areas, averaged over directions and for a mole of the formula as it's written. A relative one has the largest as 100, and is null where symmetry forbids the line. Brackets give the direction of the field that is absorbed. Only the main shares of the kinetic energy are given.", "The remaining notes are on the crystal's structure and ground state.", "r²SCAN+U can choose the wrong magnetic order, or give one to a crystal that really has none."], "caution": "Some of these results are doubtful; see the notes after them.", "structure": {"cell": {"a": 13.793, "b": 5.328, "c": 14.72, "beta": 91.5}, "sites": [["Ba", "8f", 0.1898, 0.4345, 0.1207], ["Ca", "4e", 0, 0.9203, 0.25], ["Cu", "4a", 0, 0, 0], ["Cr", "8f", 0.121, 0.4784, 0.3757], ["F", "8f", 0.0088, 0.4303, 0.6555], ["F", "8f", 0.0541, 0.0619, 0.1155], ["F", "8f", 0.0855, 0.2912, 0.4815], ["F", "8f", 0.1224, 0.2016, 0.2932], ["F", "8f", 0.134, 0.2335, 0.9535], ["F", "8f", 0.1596, 0.3054, 0.778], ["F", "8f", 0.2475, 0.0842, 0.5938]], "relaxed_in": "r²SCAN+U (U = 1 eV on Cr)", "starting_structure": "a measured one from the Crystallography Open Database"}, "values": {"infrared_active_lines": 60, "strongest_line_cm-1": 510, "its_intensity_km_per_mol": 817, "total_intensity_km_per_mol": 5145, "highest_polar_longitudinal_frequency_cm-1": 626, "lines": [{"frequency_cm-1": 44, "symmetry": "Au (∥ b)", "relative_intensity": 0, "raman_active": false, "kinetic_energy": "F 40%, Ba 35%, Cu 15%"}, {"frequency_cm-1": 50, "symmetry": "Ag", "relative_intensity": null, "raman_active": true, "kinetic_energy": "Ba 66%, F 22%"}, {"frequency_cm-1": 51, "symmetry": "Bu (⊥ b)", "relative_intensity": 2, "raman_active": false, "kinetic_energy": "Ba 41%, F 37%"}, {"frequency_cm-1": 55, "symmetry": "Bg", "relative_intensity": null, "raman_active": true, "kinetic_energy": "Ba 49%, F 31%"}, {"frequency_cm-1": 63, "symmetry": "Bg", "relative_intensity": null, "raman_active": true, "kinetic_energy": "Ba 62%, F 34%"}, {"frequency_cm-1": 66, "symmetry": "Bu (⊥ b)", "relative_intensity": 5, "raman_active": false, "kinetic_energy": "F 46%, Ba 41%"}, {"frequency_cm-1": 66, "symmetry": "Ag", "relative_intensity": null, "raman_active": true, "kinetic_energy": "F 64%, Ba 29%"}, {"frequency_cm-1": 80, "symmetry": "Bg", "relative_intensity": null, "raman_active": true, "kinetic_energy": "F 64%, Ba 28%"}, {"frequency_cm-1": 83, "symmetry": "Ag", "relative_intensity": null, "raman_active": true, "kinetic_energy": "Ba 82%"}, {"frequency_cm-1": 84, "symmetry": "Au (∥ b)", "relative_intensity": 4, "raman_active": false, "kinetic_energy": "Ba 71%, F 20%"}, {"frequency_cm-1": 89, "symmetry": "Bg", "relative_intensity": null, "raman_active": true, "kinetic_energy": "Ba 72%, F 20%"}, {"frequency_cm-1": 90, "symmetry": "Au (∥ b)", "relative_intensity": 0, "raman_active": false, "kinetic_energy": "F 49%, Ba 37%"}, {"frequency_cm-1": 91, "symmetry": "Bu (⊥ b)", "relative_intensity": 2, "raman_active": false, "kinetic_energy": "Ba 37%, F 37%, Cu 20%"}, {"frequency_cm-1": 95, "symmetry": "Ag", "relative_intensity": null, "raman_active": true, "kinetic_energy": "F 50%, Ba 35%"}, {"frequency_cm-1": 99, "symmetry": "Au (∥ b)", "relative_intensity": 7, "raman_active": false, "kinetic_energy": "Ba 64%, F 24%"}, {"frequency_cm-1": 100, "symmetry": "Bu (⊥ b)", "relative_intensity": 10, "raman_active": false, "kinetic_energy": "F 55%, Ba 23%"}, {"frequency_cm-1": 107, "symmetry": "Ag", "relative_intensity": null, "raman_active": true, "kinetic_energy": "Ba 44%, F 37%, Cr 16%"}, {"frequency_cm-1": 109, "symmetry": "Bg", "relative_intensity": null, "raman_active": true, "kinetic_energy": "F 57%, Ba 26%"}, {"frequency_cm-1": 115, "symmetry": "Au (∥ b)", "relative_intensity": 0, "raman_active": false, "kinetic_energy": "F 67%, Cu 16%"}, {"frequency_cm-1": 118, "symmetry": "Bg", "relative_intensity": null, "raman_active": true, "kinetic_energy": "F 56%, Cr 24%"}, {"frequency_cm-1": 125, "symmetry": "Bg", "relative_intensity": null, "raman_active": true, "kinetic_energy": "F 80%"}, {"frequency_cm-1": 127, "symmetry": "Bu (⊥ b)", "relative_intensity": 7, "raman_active": false, "kinetic_energy": "F 71%, Ba 16%"}, {"frequency_cm-1": 130, "symmetry": "Bu (⊥ b)", "relative_intensity": 14, "raman_active": false, "kinetic_energy": "F 36%, Cu 29%, Ba 23%"}, {"frequency_cm-1": 134, "symmetry": "Bu (⊥ b)", "relative_intensity": 12, "raman_active": false, "kinetic_energy": "F 43%, Cu 30%, Ba 21%"}, {"frequency_cm-1": 135, "symmetry": "Au (∥ b)", "relative_intensity": 5, "raman_active": false, "kinetic_energy": "Cu 44%, F 40%"}, {"frequency_cm-1": 136, "symmetry": "Ag", "relative_intensity": null, "raman_active": true, "kinetic_energy": "F 87%"}, {"frequency_cm-1": 138, "symmetry": "Au (∥ b)", "relative_intensity": 0, "raman_active": false, "kinetic_energy": "F 61%, Cu 28%"}, {"frequency_cm-1": 139, "symmetry": "Ag", "relative_intensity": null, "raman_active": true, "kinetic_energy": "F 77%"}, {"frequency_cm-1": 140, "symmetry": "Bu (⊥ b)", "relative_intensity": 8, "raman_active": false, "kinetic_energy": "F 49%, Cu 26%"}, {"frequency_cm-1": 149, "symmetry": "Au (∥ b)", "relative_intensity": 0, "raman_active": false, "kinetic_energy": "F 74%"}, {"frequency_cm-1": 149, "symmetry": "Ag", "relative_intensity": null, "raman_active": true, "kinetic_energy": "F 62%, Cr 22%"}, {"frequency_cm-1": 149, "symmetry": "Bg", "relative_intensity": null, "raman_active": true, "kinetic_energy": "F 89%"}, {"frequency_cm-1": 156, "symmetry": "Bg", "relative_intensity": null, "raman_active": true, "kinetic_energy": "F 57%, Ba 21%, Cr 21%"}, {"frequency_cm-1": 156, "symmetry": "Au (∥ b)", "relative_intensity": 6, "raman_active": false, "kinetic_energy": "F 38%, Cu 26%, Cr 19%"}, {"frequency_cm-1": 157, "symmetry": "Ag", "relative_intensity": null, "raman_active": true, "kinetic_energy": "F 91%"}, {"frequency_cm-1": 160, "symmetry": "Au (∥ b)", "relative_intensity": 5, "raman_active": false, "kinetic_energy": "F 71%"}, {"frequency_cm-1": 169, "symmetry": "Bu (⊥ b)", "relative_intensity": 4, "raman_active": false, "kinetic_energy": "F 77%"}, {"frequency_cm-1": 170, "symmetry": "Bg", "relative_intensity": null, "raman_active": true, "kinetic_energy": "F 78%"}, {"frequency_cm-1": 179, "symmetry": "Ag", "relative_intensity": null, "raman_active": true, "kinetic_energy": "F 71%, Cr 19%"}, {"frequency_cm-1": 180, "symmetry": "Bu (⊥ b)", "relative_intensity": 3, "raman_active": false, "kinetic_energy": "F 52%, Ca 32%"}, {"frequency_cm-1": 186, "symmetry": "Bu (⊥ b)", "relative_intensity": 7, "raman_active": false, "kinetic_energy": "F 76%"}, {"frequency_cm-1": 189, "symmetry": "Au (∥ b)", "relative_intensity": 0, "raman_active": false, "kinetic_energy": "F 76%"}, {"frequency_cm-1": 190, "symmetry": "Bg", "relative_intensity": null, "raman_active": true, "kinetic_energy": "F 79%"}, {"frequency_cm-1": 198, "symmetry": "Au (∥ b)", "relative_intensity": 4, "raman_active": false, "kinetic_energy": "F 64%, Ca 20%"}, {"frequency_cm-1": 199, "symmetry": "Ag", "relative_intensity": null, "raman_active": true, "kinetic_energy": "F 85%"}, {"frequency_cm-1": 200, "symmetry": "Bg", "relative_intensity": null, "raman_active": true, "kinetic_energy": "F 57%, Ca 33%"}, {"frequency_cm-1": 207, "symmetry": "Bu (⊥ b)", "relative_intensity": 11, "raman_active": false, "kinetic_energy": "F 67%, Ca 19%"}, {"frequency_cm-1": 213, "symmetry": "Au (∥ b)", "relative_intensity": 0, "raman_active": false, "kinetic_energy": "F 91%"}, {"frequency_cm-1": 214, "symmetry": "Ag", "relative_intensity": null, "raman_active": true, "kinetic_energy": "F 84%"}, {"frequency_cm-1": 218, "symmetry": "Bu (⊥ b)", "relative_intensity": 5, "raman_active": false, "kinetic_energy": "F 88%"}, {"frequency_cm-1": 224, "symmetry": "Bg", "relative_intensity": null, "raman_active": true, "kinetic_energy": "F 80%, Ca 17%"}, {"frequency_cm-1": 225, "symmetry": "Au (∥ b)", "relative_intensity": 0, "raman_active": false, "kinetic_energy": "F 86%"}, {"frequency_cm-1": 226, "symmetry": "Ag", "relative_intensity": null, "raman_active": true, "kinetic_energy": "F 98%"}, {"frequency_cm-1": 234, "symmetry": "Bu (⊥ b)", "relative_intensity": 7, "raman_active": false, "kinetic_energy": "F 65%, Cu 20%"}, {"frequency_cm-1": 235, "symmetry": "Au (∥ b)", "relative_intensity": 22, "raman_active": false, "kinetic_energy": "F 75%"}, {"frequency_cm-1": 235, "symmetry": "Bg", "relative_intensity": null, "raman_active": true, "kinetic_energy": "F 96%"}, {"frequency_cm-1": 238, "symmetry": "Bu (⊥ b)", "relative_intensity": 10, "raman_active": false, "kinetic_energy": "F 67%, Ca 26%"}, {"frequency_cm-1": 243, "symmetry": "Bg", "relative_intensity": null, "raman_active": true, "kinetic_energy": "F 77%, Ca 20%"}, {"frequency_cm-1": 246, "symmetry": "Bu (⊥ b)", "relative_intensity": 0, "raman_active": false, "kinetic_energy": "F 91%"}, {"frequency_cm-1": 253, "symmetry": "Ag", "relative_intensity": null, "raman_active": true, "kinetic_energy": "F 80%, Ca 16%"}, {"frequency_cm-1": 257, "symmetry": "Bg", "relative_intensity": null, "raman_active": true, "kinetic_energy": "F 96%"}, {"frequency_cm-1": 260, "symmetry": "Bu (⊥ b)", "relative_intensity": 9, "raman_active": false, "kinetic_energy": "F 74%"}, {"frequency_cm-1": 265, "symmetry": "Au (∥ b)", "relative_intensity": 1, "raman_active": false, "kinetic_energy": "F 78%"}, {"frequency_cm-1": 270, "symmetry": "Ag", "relative_intensity": null, "raman_active": true, "kinetic_energy": "F 81%"}, {"frequency_cm-1": 274, "symmetry": "Au (∥ b)", "relative_intensity": 0, "raman_active": false, "kinetic_energy": "F 76%, Cu 16%"}, {"frequency_cm-1": 274, "symmetry": "Ag", "relative_intensity": null, "raman_active": true, "kinetic_energy": "F 87%"}, {"frequency_cm-1": 284, "symmetry": "Bg", "relative_intensity": null, "raman_active": true, "kinetic_energy": "F 89%"}, {"frequency_cm-1": 284, "symmetry": "Au (∥ b)", "relative_intensity": 7, "raman_active": false, "kinetic_energy": "F 81%"}, {"frequency_cm-1": 285, "symmetry": "Ag", "relative_intensity": null, "raman_active": true, "kinetic_energy": "F 98%"}, {"frequency_cm-1": 289, "symmetry": "Bu (⊥ b)", "relative_intensity": 4, "raman_active": false, "kinetic_energy": "F 85%"}, {"frequency_cm-1": 293, "symmetry": "Bg", "relative_intensity": null, "raman_active": true, "kinetic_energy": "F 79%"}, {"frequency_cm-1": 299, "symmetry": "Au (∥ b)", "relative_intensity": 9, "raman_active": false, "kinetic_energy": "F 88%"}, {"frequency_cm-1": 300, "symmetry": "Bu (⊥ b)", "relative_intensity": 0, "raman_active": false, "kinetic_energy": "F 89%"}, {"frequency_cm-1": 302, "symmetry": "Ag", "relative_intensity": null, "raman_active": true, "kinetic_energy": "F 91%"}, {"frequency_cm-1": 304, "symmetry": "Bg", "relative_intensity": null, "raman_active": true, "kinetic_energy": "F 80%, Cr 18%"}, {"frequency_cm-1": 306, "symmetry": "Bu (⊥ b)", "relative_intensity": 12, "raman_active": false, "kinetic_energy": "F 75%, Cr 18%"}, {"frequency_cm-1": 312, "symmetry": "Au (∥ b)", "relative_intensity": 23, "raman_active": false, "kinetic_energy": "F 84%"}, {"frequency_cm-1": 315, "symmetry": "Bg", "relative_intensity": null, "raman_active": true, "kinetic_energy": "F 88%"}, {"frequency_cm-1": 321, "symmetry": "Ag", "relative_intensity": null, "raman_active": true, "kinetic_energy": "F 82%"}, {"frequency_cm-1": 323, "symmetry": "Au (∥ b)", "relative_intensity": 1, "raman_active": false, "kinetic_energy": "F 78%"}, {"frequency_cm-1": 324, "symmetry": "Bu (⊥ b)", "relative_intensity": 1, "raman_active": false, "kinetic_energy": "F 84%"}, {"frequency_cm-1": 332, "symmetry": "Ag", "relative_intensity": null, "raman_active": true, "kinetic_energy": "F 87%"}, {"frequency_cm-1": 336, "symmetry": "Bg", "relative_intensity": null, "raman_active": true, "kinetic_energy": "F 78%"}, {"frequency_cm-1": 346, "symmetry": "Au (∥ b)", "relative_intensity": 0, "raman_active": false, "kinetic_energy": "F 95%"}, {"frequency_cm-1": 347, "symmetry": "Bu (⊥ b)", "relative_intensity": 24, "raman_active": false, "kinetic_energy": "F 66%, Ca 23%"}, {"frequency_cm-1": 353, "symmetry": "Ag", "relative_intensity": null, "raman_active": true, "kinetic_energy": "F 93%"}, {"frequency_cm-1": 354, "symmetry": "Bg", "relative_intensity": null, "raman_active": true, "kinetic_energy": "F 84%"}, {"frequency_cm-1": 368, "symmetry": "Au (∥ b)", "relative_intensity": 3, "raman_active": false, "kinetic_energy": "F 83%"}, {"frequency_cm-1": 373, "symmetry": "Bu (⊥ b)", "relative_intensity": 5, "raman_active": false, "kinetic_energy": "F 75%"}, {"frequency_cm-1": 412, "symmetry": "Ag", "relative_intensity": null, "raman_active": true, "kinetic_energy": "F 99%", "motion": "stretches Cr–F"}, {"frequency_cm-1": 425, "symmetry": "Bg", "relative_intensity": null, "raman_active": true, "kinetic_energy": "F 93%", "motion": "stretches Cr–F and Cu–F"}, {"frequency_cm-1": 434, "symmetry": "Bg", "relative_intensity": null, "raman_active": true, "kinetic_energy": "F 92%", "motion": "stretches Cr–F"}, {"frequency_cm-1": 441, "symmetry": "Bu (⊥ b)", "relative_intensity": 3, "raman_active": false, "kinetic_energy": "F 92%", "motion": "stretches Cr–F"}, {"frequency_cm-1": 443, "symmetry": "Au (∥ b)", "relative_intensity": 0, "raman_active": false, "kinetic_energy": "F 92%", "motion": "stretches Cr–F"}, {"frequency_cm-1": 445, "symmetry": "Ag", "relative_intensity": null, "raman_active": true, "kinetic_energy": "F 93%", "motion": "stretches Cr–F"}, {"frequency_cm-1": 462, "symmetry": "Au (∥ b)", "relative_intensity": 4, "raman_active": false, "kinetic_energy": "F 95%", "motion": "stretches Cr–F"}, {"frequency_cm-1": 464, "symmetry": "Ag", "relative_intensity": null, "raman_active": true, "kinetic_energy": "F 87%", "motion": "stretches Cr–F"}, {"frequency_cm-1": 474, "symmetry": "Bu (⊥ b)", "relative_intensity": 13, "raman_active": false, "kinetic_energy": "F 93%", "motion": "stretches Cr–F"}, {"frequency_cm-1": 480, "symmetry": "Bg", "relative_intensity": null, "raman_active": true, "kinetic_energy": "F 83%, Cr 16%", "motion": "stretches Cr–F"}, {"frequency_cm-1": 501, "symmetry": "Bu (⊥ b)", "relative_intensity": 14, "raman_active": false, "kinetic_energy": "F 59%, Cr 37%", "motion": "stretches Cr–F"}, {"frequency_cm-1": 502, "symmetry": "Ag", "relative_intensity": null, "raman_active": true, "kinetic_energy": "F 60%, Cr 40%", "motion": "stretches Cr–F"}, {"frequency_cm-1": 505, "symmetry": "Au (∥ b)", "relative_intensity": 84, "raman_active": false, "kinetic_energy": "F 60%, Cr 35%", "motion": "stretches Cr–F"}, {"frequency_cm-1": 506, "symmetry": "Bg", "relative_intensity": null, "raman_active": true, "kinetic_energy": "F 68%, Cr 32%", "motion": "stretches Cr–F"}, {"frequency_cm-1": 510, "symmetry": "Au (∥ b)", "relative_intensity": 8, "raman_active": false, "kinetic_energy": "F 66%, Cr 17%, Cu 17%", "motion": "stretches Cu–F and Cr–F"}, {"frequency_cm-1": 510, "symmetry": "Bu (⊥ b)", "relative_intensity": 100, "raman_active": false, "kinetic_energy": "F 65%, Cu 20%", "motion": "stretches Cu–F and Cr–F"}, {"frequency_cm-1": 527, "symmetry": "Bu (⊥ b)", "relative_intensity": 23, "raman_active": false, "kinetic_energy": "F 64%, Cr 29%", "motion": "stretches Cr–F"}, {"frequency_cm-1": 540, "symmetry": "Ag", "relative_intensity": null, "raman_active": true, "kinetic_energy": "F 96%", "motion": "stretches Cr–F"}, {"frequency_cm-1": 541, "symmetry": "Au (∥ b)", "relative_intensity": 0, "raman_active": false, "kinetic_energy": "F 87%", "motion": "stretches Cr–F"}, {"frequency_cm-1": 543, "symmetry": "Bu (⊥ b)", "relative_intensity": 58, "raman_active": false, "kinetic_energy": "F 82%, Cr 17%", "motion": "stretches Cr–F"}, {"frequency_cm-1": 543, "symmetry": "Bg", "relative_intensity": null, "raman_active": true, "kinetic_energy": "F 94%", "motion": "stretches Cr–F"}, {"frequency_cm-1": 554, "symmetry": "Bu (⊥ b)", "relative_intensity": 52, "raman_active": false, "kinetic_energy": "F 70%, Cr 29%", "motion": "stretches Cr–F"}, {"frequency_cm-1": 555, "symmetry": "Ag", "relative_intensity": null, "raman_active": true, "kinetic_energy": "F 64%, Cr 35%", "motion": "stretches Cr–F"}, {"frequency_cm-1": 555, "symmetry": "Bg", "relative_intensity": null, "raman_active": true, "kinetic_energy": "F 60%, Cr 39%", "motion": "stretches Cr–F"}, {"frequency_cm-1": 558, "symmetry": "Au (∥ b)", "relative_intensity": 9, "raman_active": false, "kinetic_energy": "F 67%, Cr 32%", "motion": "stretches Cr–F"}, {"frequency_cm-1": 574, "symmetry": "Ag", "relative_intensity": null, "raman_active": true, "kinetic_energy": "F 60%, Cr 40%", "motion": "stretches Cr–F"}, {"frequency_cm-1": 587, "symmetry": "Bg", "relative_intensity": null, "raman_active": true, "kinetic_energy": "F 60%, Cr 37%", "motion": "stretches Cr–F"}, {"frequency_cm-1": 592, "symmetry": "Au (∥ b)", "relative_intensity": 0, "raman_active": false, "kinetic_energy": "F 59%, Cr 32%", "motion": "stretches Cr–F"}]}, "ground_state": {"method": "r²SCAN+U", "program": "dft", "energy_above_hull_meV_per_atom": 0, "magnetic_order": "ferrimagnetic", "kind_of_order_is_decided_in_this_method": false}, "notes_on_the_results": {"notes": ["The second strongest line, at 505 cm⁻¹, is 84% as strong as the strongest, so a small error could make them change places.", "The Born charges, as means over directions and each element's atoms, are 2.71 for Ba, 2.49 for Ca, 2.12 for Cu, 2.98 for Cr and −1.14 for F. A line's dipole needn't follow from the mean Born charges, since their principal values run from −1.80 to −0.57 for F.", "The remaining notes are on the crystal's structure and ground state.", "The magnetic order is undecided, since the lowest states are too close to rank with confidence.", "The crystal has moments on Cu, which has no U, and in our tests on such compounds the gap in r²SCAN+U was typically a third of HSE06's."]}, "run_times": {"this_property": ["r²SCAN+U finite-difference Γ-point phonons with their ground state (40 atoms, 30 k-points, spin-polarised): 26 min on 16 vCPUs (AMD EPYC).", "r²SCAN+U single point with Berry-phase polarisation, 61 runs (40 atoms, 72 k-points, spin-polarised): 31 s to 1.8 min each on 16 vCPUs, summing to 84 min.", "HSE06 single point (40 atoms, 12 k-points, spin-polarised): 82 s on 16 vCPUs (AMD EPYC).", "HSE06 DFPT permittivity and Born charges with their ground state (40 atoms, 12 k-points, further k-points of its own for the field's response, spin-polarised): 12 min on 32 vCPUs (AMD EPYC).", "Together these used 36 vCPU-hours."]}}